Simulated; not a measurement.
{"formula": "LuPO4", "space_group": "I4_1/amd", "property": "the elastic constants, and the bulk, shear and Young's moduli", "method": {"name": "small strains, starting from the crystal as relaxed in vdW-DF-cx", "program": "VASP 6.6.1", "run_in": "vdW-DF-cx", "as_run": ["VASP strained the relaxed crystal, in vdW-DF-cx."], "in_general": "The cell is strained slightly along each independent direction, its atoms are relaxed, and the elastic constants are read from the stresses, in the ground state's own method and magnetic order. The moduli are Hill's means for a dense polycrystal at 0 K. They say how a perfect crystal gives at first, and nothing of when it yields or breaks. Our DFT code, VASP or ABINIT gives the forces and stresses, and our own scripts fit the constants to them. Outside our DFT code they also relax the atoms, and they correct VASP's stress for its cutoff."}, "notes": ["VASP strained the relaxed crystal, in vdW-DF-cx."], "caution": "Some of these results are doubtful; see the notes after them.", "values": {"bulk_modulus_in_GPa": 157, "shear_modulus_in_GPa": 72, "Young's_modulus_in_GPa": 188}, "structure": {"origin_choice": 2, "cell": {"a": 6.8, "c": 5.964}, "sites": [["Lu", "4a", 0, 0.75, 0.125], ["P", "4b", 0, 0.25, 0.375], ["O", "16h", 0, 0.0726, 0.2118]], "relaxed_in": "vdW-DF-cx", "starting_structure": "a measured one from the Crystallography Open Database"}, "notes_on_the_results": {"notes": ["Elastic constants in GPa (atoms relaxed under strains of about 1%, x along a and y in the plane of a and b): C₁₁ = 296, C₁₂ = 31.5, C₁₃ = 103, C₃₃ = 379, C₄₄ = 82.6, C₆₆ = 22.2.", "A polycrystal, by Hill's mean: bulk modulus 157 GPa, shear modulus 72.2 GPa, Young's modulus 188 GPa, Poisson's ratio 0.30. The crystal is so anisotropic that the mean is only a rough guide, since Reuss's and Voigt's bounds put the shear modulus between 58.0 and 86.5 GPa."]}, "run_times": {"this_calculation": ["The learned potential PET-OMat, finite-difference Hessian to precondition DFT's relaxation, 4 runs (12 atoms): 9 to 11 s each on 4 vCPUs (Intel Xeon), summing to 40 s.", "VASP, vdW-DF-cx relaxation in a fixed cell for the elastic constants, 4 runs (12 atoms, 5×5×5 k-mesh): from 2.3 min (2 steps) to 5.2 min (3 steps) on 16 vCPUs (AMD EPYC), summing to 14 min.", "Together these used 3.8 vCPU-hours."]}}